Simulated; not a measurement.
{"layers_of": "TaCp", "formula": "TaC5H5", "series": "Only the coverage changes.", "abbreviations": {"Cp": "cyclopentadienyl, C5H5"}, "face": "ε-TaN(10-11)", "about": "Part of a network of reactions for the thermal atomic layer deposition of TaN on itself. The slab was cut from the crystal at rev-vdW-DF2's lattice (a = 5.210, c = 2.913 Å), and is 9.2 Å thick, with its lowest 58% of atoms held and N outermost. In rev-vdW-DF2 it had the lowest surface energy of 12 endings with the film's own formula, of 4 low-index faces that aren't polar, each in its smallest cell. In rev-vdW-DF2's tests of this slab with Cl, CO and an adatom, a finer k-mesh than the energies' moved an energy of adsorption by up to 0.02 eV (0.7%), a wider cell (where the site was the same) by 0.006 eV (0.3%), and more held layers by 0.03 eV (1.1%), where the percentages are of those energies' mean size. Vibrations are taken on a rigid slab, so by the reduced mass the stretch of a bond to one of its N, other than H's, can be a quarter or more too low. The film is taken to be this form of the crystal, though it may grow in another, or be amorphous.", "method": "Plane-wave PAW DFT in our DFT code. rev-vdW-DF2 made the structures and vibrations, from starts that learned potentials proposed, and r²SCAN+rVV10, optB88-vdW and RPBE are single points on those structures. optB88-vdW is close kin to rev-vdW-DF2, so their agreement shows little. RPBE has no dispersion, so it binds large fragments too weakly, to the slab and to each other. A star marks what is adsorbed. Energies are electronic, with no zero-point energy unless they say so. PET-MAD ran with D3 dispersion. The slab is Ta48N48, with its lowest 56 atoms held, in a cell of 1.12 nm² by 27.5 Å, with a dipole correction. Its k-mesh is 2×2 shifted for structures and 3×3 shifted for energies, which are extrapolated from a Gaussian smearing of 0.2 eV. Each energy had a search for lower electronic states. rev-vdW-DF2's also tested for a magnet, and the other methods have spin only where it found one. Each layer is the lowest that was found with every copy whole and touching the slab, and with no atom of the slab over about 1.8 Å from its site. It has to repeat with the cell, so an order that doesn't fit is missed. Copies may not come within bonding distance, of about 1.25 single bonds, except by metal, Si or B atoms, or as bare P. Nothing here tests a layer against breaking up, or against a compound of the film. The cell holds only a few copies, and some counts can't pack evenly in it. So where the binding jumps, and by how much, depends on the cell as well as on the ligand. ", "known_errors": ["Against 9 binding energies of H, O and small molecules on Ru, Rh and Ir, derived from measurements, the mean absolute error was 0.33 eV (29% of the mean size) in rev-vdW-DF2, 0.49 (43%) in r²SCAN+rVV10, 0.33 (29%) in optB88-vdW and 0.29 (25%) in RPBE. In rev-vdW-DF2, all of them were too strong. RPBE's error is mostly that of NH₃ and two alkanes, which it binds too weakly or not at all. In rev-vdW-DF2, 7 differences between them of over 0.2 eV (0.61 on average) were 25% off, and 100% had the right sign. So rev-vdW-DF2 missed our pass mark (0.2 eV and 25%, with differences under 50% off and 85% right in sign). Trends between faces are barely tested. No measured case had a halogen, a precursor or a large ligand, or was on Mo or a compound.", "Against the 7 densest layers seen in vacuum on Ru and Rh, the mean absolute error was 0.10 of a layer (17% of the mean size) in rev-vdW-DF2, 0.14 (23%) in r²SCAN+rVV10, 0.10 (17%) in optB88-vdW and 0.08 (14%) in RPBE. Ours end where one more molecule binds by under 30 kT, partly at assumed temperatures, and Cl's and Br's were 56% and 31% too dense in rev-vdW-DF2, though slow sticking may limit the measured ones. Against 2 measured falls of binding with coverage on Ru, the mean absolute error was 0.18 eV (41% of the mean size) in rev-vdW-DF2, 0.15 (34%) in r²SCAN+rVV10, 0.18 (40%) in optB88-vdW and 0.07 (16%) in RPBE. So rev-vdW-DF2 met our pass mark (20% in the layers, and 0.2 eV and 50% in the falls). No measured case was of a large ligand, or on Mo or a compound.", "For 42 random fragments and faces, a search twice as long from another seed differed by 0.010 eV a copy on average over 216 counts (4% of their mean change with coverage), and 0.24 at worst, where no atom of the slab had moved by over 0.8 Å. Where one had, it was 0.037 eV a copy on average over 69 counts (11% of their mean change with coverage), and 0.23 at worst.", "In 54 random cases with no spin in the narrower cells, VASP's r²SCAN+rVV10 gave the changes in a copy's mean energy with coverage within 0.011 eV of this program's on average (2.4% of their mean size), and 0.05 eV at worst."], "search": "At each count the learned potential PET-MAD began 64 to 96 relaxations, of ordered and random arrangements and of changes to the lowest. Another learned potential also ranked the lowest, with short anneals. DFT relaxed up to 5 of each count, and a lower one may exist.", "reaction": "Ta(solid) + 5 CH4(g) → Ta(Cp)* + 7.5 H2(g)", "how_to_read": "A further copy's energy is the mean for those added since the row before. Structures have z from the clean slab's highest atom, and leave out H. Distances between copies leave out H.", "clean_face_in_rev-vdW-DF2": {"sides_Å": [[10.74, 0.0], [0.0, 10.42]], "repeats_of_its_smallest_cell": 4, "work_function_eV": 4.28, "highest_atoms_Å": "N 3.90 6.23 -2.36; N 9.27 8.84 -2.36; N 3.90 1.02 -2.36; N 9.27 3.63 -2.36; N 3.04 3.61 -1.82; N 8.41 6.21 -1.82; N 3.04 8.82 -1.82; N 8.41 1.00 -1.82; Ta 4.98 2.63 -1.22; Ta 10.35 5.23 -1.22; Ta 4.98 7.84 -1.22; Ta 10.35 0.02 -1.22; Ta 1.49 2.60 -0.89; Ta 6.86 5.21 -0.89; Ta 1.49 7.81 -0.89; Ta 6.86 0.00 -0.89; N 1.63 5.80 -0.83; N 7.01 8.41 -0.83; N 1.64 0.59 -0.83; N 7.01 3.20 -0.83; Ta 3.73 5.24 -0.56; Ta 9.10 7.85 -0.56; Ta 3.73 0.03 -0.56; Ta 9.10 2.64 -0.56; N 10.74 3.59 0.00; N 5.37 6.20 0.00; N 10.74 8.80 0.00; N 5.37 0.99 0.00"}, "layers": [{"copies": 1, "per_nm²": 0.9, "each_further_copy_eV": {"rev-vdW-DF2": 3.93, "r²SCAN+rVV10": 4.51, "optB88-vdW": 3.89, "RPBE": 5.4, "range": "1.51 eV, 34% of their mean size (0.62 eV without RPBE)", "signs": "agree"}, "in_rev-vdW-DF2": {"copies_by_their_bonds": {"C to 1 Ta; Ta to 2 N and 4 Ta": 1}, "bonds_to_the_slab_Å": {"C–Ta": "2.67", "Ta–N": "2.03 to 2.08", "Ta–Ta": "2.85 to 3.42"}, "mean_bader_charge_e": 0.73, "work_function_eV": 3.78, "largest_move_of_a_slab_atom_Å": 0.16, "structure_Å": "Ta 6.63 12.81 1.00; C 7.94 14.04 2.60; C 6.75 13.63 3.26; C 6.74 12.21 3.34; C 7.89 11.71 2.65; C 8.64 12.86 2.15"}}, {"copies": 2, "per_nm²": 1.8, "each_further_copy_eV": {"rev-vdW-DF2": 3.88, "r²SCAN+rVV10": 4.44, "optB88-vdW": 3.82, "RPBE": 5.5, "range": "1.68 eV, 38% of their mean size (0.62 eV without RPBE)", "signs": "agree"}, "mean_of_all_copies_eV": {"rev-vdW-DF2": 3.91, "r²SCAN+rVV10": 4.48, "optB88-vdW": 3.85, "RPBE": 5.45}, "in_rev-vdW-DF2": {"copies_by_their_bonds": {"C to 1 Ta; Ta to 2 N and 4 Ta": 2}, "bonds_to_the_slab_Å": {"C–Ta": "2.65 to 2.66", "Ta–N": "2.02 to 2.08", "Ta–Ta": "2.83 to 3.43"}, "to_the_nearest_other_copy_Å": "4.22", "mean_bader_charge_e": 0.67, "work_function_eV": 3.58, "largest_move_of_a_slab_atom_Å": 0.16, "structure_Å": "Ta 1.26 4.97 1.00; C 2.44 6.32 2.59; C 1.29 5.83 3.26; C 1.38 4.41 3.35; C 2.56 3.99 2.68; C 3.24 5.18 2.16; Ta 6.67 2.38 0.99; C 8.05 3.55 2.60; C 6.85 3.20 3.27; C 6.76 1.77 3.33; C 7.86 1.22 2.63; C 8.67 2.33 2.12"}}, {"copies": 3, "per_nm²": 2.7, "each_further_copy_eV": {"rev-vdW-DF2": 4.12, "r²SCAN+rVV10": 4.67, "optB88-vdW": 4.0, "RPBE": 6.09, "range": "2.09 eV, 44% of their mean size (0.67 eV without RPBE)", "signs": "agree"}, "mean_of_all_copies_eV": {"rev-vdW-DF2": 3.98, "r²SCAN+rVV10": 4.54, "optB88-vdW": 3.9, "RPBE": 5.66}, "in_rev-vdW-DF2": {"copies_by_their_bonds": {"C to 1 Ta; Ta to 2 N and 4 Ta": 2, "Ta to 2 N and 4 Ta": 1}, "bonds_to_the_slab_Å": {"C–Ta": "2.63 to 2.67", "Ta–N": "2.00 to 2.10", "Ta–Ta": "2.83 to 3.44"}, "to_the_nearest_other_copy_Å": "3.22 to 3.67", "mean_bader_charge_e": 0.66, "work_function_eV": 3.64, "largest_move_of_a_slab_atom_Å": 0.22, "structure_Å": "Ta 1.26 4.97 1.01; C 2.37 6.57 2.38; C 1.25 6.08 3.13; C 1.48 4.71 3.42; C 2.68 4.30 2.79; C 3.24 5.45 2.10; Ta 1.31 -0.06 1.03; C 2.71 0.84 2.78; C 1.38 1.33 2.95; C 0.54 0.23 3.29; C 1.34 -0.94 3.32; C 2.68 -0.57 2.99; Ta 6.62 2.38 0.99; C 7.91 3.66 2.59; C 6.71 3.26 3.25; C 6.69 1.84 3.35; C 7.83 1.33 2.67; C 8.60 2.46 2.16"}}, {"copies": 4, "per_nm²": 3.6, "each_further_copy_eV": {"rev-vdW-DF2": 4.16, "r²SCAN+rVV10": 4.75, "optB88-vdW": 4.03, "RPBE": 6.37, "range": "2.34 eV, 48% of their mean size (0.72 eV without RPBE)", "signs": "agree"}, "mean_of_all_copies_eV": {"rev-vdW-DF2": 4.02, "r²SCAN+rVV10": 4.59, "optB88-vdW": 3.93, "RPBE": 5.84}, "in_rev-vdW-DF2": {"copies_by_their_bonds": {"Ta to 2 N and 4 Ta": 2, "C to 1 Ta; Ta to 2 N and 4 Ta": 2}, "bonds_to_the_slab_Å": {"C–Ta": "2.57 to 2.58", "Ta–N": "2.00 to 2.11", "Ta–Ta": "2.83 to 3.44"}, "to_the_nearest_other_copy_Å": "3.25", "mean_bader_charge_e": 0.65, "work_function_eV": 3.76, "largest_move_of_a_slab_atom_Å": 0.21, "structure_Å": "Ta 1.33 -0.09 1.04; C 2.62 -1.00 2.87; C 2.59 0.41 3.07; C 1.23 0.79 3.28; C 0.43 -0.39 3.25; C 1.29 -1.48 2.99; Ta 6.65 7.56 1.00; C 6.67 8.64 3.15; C 6.90 7.27 3.42; C 8.08 6.86 2.74; C 8.63 8.03 2.06; C 7.76 9.15 2.38; Ta 6.66 2.56 1.04; C 5.85 2.82 3.29; C 6.63 1.64 3.31; C 7.98 1.98 3.02; C 8.04 3.39 2.84; C 6.72 3.91 2.99; Ta 1.30 4.96 1.01; C 1.56 5.65 3.35; C 1.47 4.23 3.32; C 2.53 3.72 2.53; C 3.32 4.86 2.07; C 2.73 6.04 2.65"}}, {"copies": 5, "per_nm²": 4.5, "each_further_copy_eV": {"rev-vdW-DF2": 7.08, "r²SCAN+rVV10": 7.67, "optB88-vdW": 6.96, "RPBE": 8.96, "range": "2.00 eV, 26% of their mean size (0.71 eV without RPBE)", "signs": "agree"}, "mean_of_all_copies_eV": {"rev-vdW-DF2": 4.63, "r²SCAN+rVV10": 5.21, "optB88-vdW": 4.54, "RPBE": 6.46}, "in_rev-vdW-DF2": {"copies_by_their_bonds": {"Ta to 2 N and 4 Ta": 1, "Ta to 1 N and 2 Ta": 1, "C to 1 Ta; H to 1 Ta; Ta to 1 N and 4 Ta": 1, "Ta to 2 N and 3 Ta": 1, "Ta to 1 N and 4 Ta": 1}, "bonds_to_the_slab_Å": {"C–Ta": "2.60", "H–Ta": "2.22", "Ta–N": "2.06 to 2.34", "Ta–Ta": "2.64 to 3.31"}, "to_the_nearest_other_copy_Å": "2.65 to 3.03", "contacts_of_bonding_length_between_copies": {"Ta–Ta": 4, "C–Ta": 2, "H–Ta": 1}, "mean_bader_charge_e": 0.31, "work_function_eV": 3.37, "largest_move_of_a_slab_atom_Å": 0.31, "structure_Å": "Ta 1.45 5.20 1.11; C 3.28 4.10 2.05; C 3.19 5.36 2.72; C 1.99 5.37 3.49; C 1.35 4.11 3.32; C 2.16 3.33 2.45; Ta 10.23 7.58 1.77; C 8.18 7.69 2.91; C 8.20 6.61 1.95; C 9.09 5.59 2.49; C 9.60 6.07 3.71; C 9.06 7.35 3.97; Ta 3.66 7.56 1.28; C 5.01 9.29 2.27; C 3.68 9.81 2.07; C 2.82 9.13 3.00; C 3.59 8.19 3.70; C 4.93 8.24 3.22; Ta 6.92 1.99 1.19; C 5.48 2.29 3.09; C 5.83 1.69 4.33; C 6.63 2.58 5.05; C 6.83 3.74 4.27; C 6.12 3.58 3.05; Ta 9.13 -0.05 1.30; C 10.93 0.71 2.65; C 10.09 1.82 2.44; C 8.80 1.53 3.00; C 8.90 0.24 3.63; C 10.21 -0.28 3.40"}}, {"copies": 6, "per_nm²": 5.4, "each_further_copy_eV": {"rev-vdW-DF2": 8.1, "r²SCAN+rVV10": 8.7, "optB88-vdW": 8.22, "RPBE": 10.72, "range": "2.62 eV, 29% of their mean size (0.60 eV without RPBE)", "signs": "agree"}, "mean_of_all_copies_eV": {"rev-vdW-DF2": 5.21, "r²SCAN+rVV10": 5.79, "optB88-vdW": 5.15, "RPBE": 7.17}, "in_rev-vdW-DF2": {"copies_by_their_bonds": {"Ta to 1 N and 4 Ta": 2, "Ta to 2 N and 4 Ta": 2, "C to 1 Ta (×2); H to 1 Ta; Ta to 1 N and 4 Ta": 1, "C to 1 Ta (×2); H to 1 Ta (×2); Ta to 1 N and 4 Ta": 1}, "bonds_to_the_slab_Å": {"C–Ta": "2.41 to 2.46", "H–Ta": "2.17 to 2.27", "Ta–N": "2.04 to 2.40", "Ta–Ta": "2.85 to 3.55"}, "to_the_nearest_other_copy_Å": "2.36 to 2.50", "contacts_of_bonding_length_between_copies": {"C–Ta": 4, "H–Ta": 4, "Ta–Ta": 4}, "mean_bader_charge_e": 0.25, "work_function_eV": 3.69, "largest_move_of_a_slab_atom_Å": 0.34, "structure_Å": "Ta 9.18 9.93 1.33; C 9.13 11.26 4.77; C 9.60 10.08 5.37; C 10.51 9.46 4.50; C 10.61 10.26 3.32; C 9.76 11.39 3.49; Ta 9.10 4.79 1.28; C 9.72 6.18 5.09; C 9.93 4.83 5.49; C 10.43 4.12 4.41; C 10.49 5.01 3.26; C 10.09 6.31 3.75; Ta 3.77 2.36 1.31; C 1.82 2.53 2.74; C 1.68 1.70 1.55; C 2.65 0.56 1.70; C 3.31 0.78 3.00; C 2.73 1.91 3.61; Ta 3.70 7.59 1.27; C 1.84 7.78 2.71; C 1.64 6.92 1.55; C 2.59 5.78 1.71; C 3.22 5.96 3.01; C 2.74 7.14 3.59; Ta 6.75 7.93 1.16; C 7.35 7.91 3.60; C 7.50 9.21 3.03; C 6.21 9.67 2.62; C 5.29 8.60 2.84; C 6.00 7.54 3.53; Ta 6.70 2.93 1.17; C 7.56 3.19 3.52; C 7.36 4.44 2.84; C 5.96 4.56 2.59; C 5.32 3.33 2.98; C 6.35 2.49 3.57"}}], "denser_layers": "With 7 copies PET-MAD's relaxations left no such layer: two copies came within bonding distance (21 starts); a copy broke up (9 starts); a copy rose out of contact with the slab (2 starts). DFT didn't try that count. Beyond 5 in the cell further copies bind over 3.5 eV more weakly than a lone one in rev-vdW-DF2, so those rows are forced packings. A real layer may saturate well before that.", "whether_the_methods_agree_on_further_copies": {"margin_eV": 0.05, "on_each_member's_sign": {"agree": 6, "disagree": 0}, "on_each_pair's_order": {"agree": 13, "disagree": 1, "too_close_to_tell": 1}}, "run_times": ["a search for a fragment's layers with the learned potential PET-MAD (184 atoms): 4,131 s on 16 vCPUs (AMD EPYC).", "anneals by molecular dynamics, and relaxations with a learned potential, and not DFT, 6 runs (107 to 162 atoms): 91 to 157 s each on one shared H100.", "relaxations with a learned potential, and not DFT, 6 runs (107 to 162 atoms): 2 to 5 s each on one shared H100.", "rev-vdW-DF2 relaxation of a slab in our DFT code, 24 runs (96 to 162 atoms): 72 to 2,458 s each on 16 vCPUs (AMD EPYC, Intel Xeon).", "rev-vdW-DF2 single point on a slab in our DFT code, with a search for lower electronic states, 8 runs (96 to 162 atoms): 88 to 2,693 s each on 16 vCPUs (AMD EPYC, Intel Xeon).", "r²SCAN+rVV10 single point on a slab in our DFT code, with a search for lower electronic states, 7 runs (96 to 162 atoms): 280 to 1,546 s each on 16 vCPUs (AMD EPYC, Intel Xeon).", "optB88-vdW single point on a slab in our DFT code, with a search for lower electronic states, 7 runs (96 to 162 atoms): 121 to 269 s each on 16 vCPUs (AMD EPYC, Intel Xeon).", "RPBE single point on a slab in our DFT code, with a search for lower electronic states, 7 runs (96 to 162 atoms): 80 to 358 s each on 16 vCPUs (AMD EPYC, Intel Xeon)."]}